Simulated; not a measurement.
{"formula": "GaAlP2", "space_group": "I-42d", "property": "barrier to an ion's migration", "of": {"ion": "Al", "charge": 3, "mechanism": "vacancy", "path": "the easiest"}, "method": {"name": "HSE06 in a supercell, on paths from nudged elastic bands in the learned potential PET-MAD", "program": "The DFT code, with UPET 0.3.1 and ASE 3.30 for the paths", "known_error": "In our tests on 21 barriers of charged defects in insulators, nearly all of them vacancies, HSE06 missed the measured one by 0.16 eV on average and was too low in 17, where r²SCAN missed by 0.13 eV; none of those had a charge of over 2, for which supercells err more."}, "notes": ["The barrier is the least energy, above the lowest form of one isolated vacancy, at which the hops that were found join into an endless path. The energy to make the vacancy, its binding to other defects, and zero-point motion are left out.", "The potential's own figures and the size corrections come from structures that the learned potential PET-MAD relaxed and DFT didn't. The potential was trained on r²SCAN, and has no notion of charge.", "Each energy has its own size correction, for the strain between the defect and its periodic copies, which the potential finds in a cell of 320 atoms. By a sum over point charges, the charge's interaction with its copies makes the barrier too high by about 1.2 eV divided by the static permittivity, which wasn't calculated.", "HSE06 samples the supercell's whole zone with one special k-point.", "The search follows a limited number of forms and hops, and can miss a lower path.", "Fixed settings of the search for hops, unless a run says otherwise: BFGS relaxes the defect's forms to 0.015 eV/Å or for 150 steps, whichever comes first. Each hop is first relaxed halfway along, in up to 5 of the roomiest ways past the atoms in between. Only hops that may bear on a barrier, and a few more, get a band, by one of those ways. Another way gets one only if its middle lies below that band's top, so a lower way can be missed. A band starts with 5 to 9 images between its ends, and has springs of 1 eV/Å² and the improved tangent. FIRE moves it to 0.3 eV/Å or for 25 steps, and then, with its top image climbing and looser limits for the others, to 0.04 eV/Å or for 80 steps. A band that passes a resting place is split there. A top image that hasn't settled is then moved on its own, by BFGS. A hop is given up if its ends relax to other places, if over 0.12 eV/Å is left on its top image, or if an atom jumps over 2.2 Å between images. In a larger cell BFGS relaxes each form and saddle to 0.01 eV/Å or for 110 steps, with a saddle kept from moving along its unstable mode, or along its band if none is found. It counts as lost there if its fastest atom's distance to one of its 4 nearest neighbours changes by over 0.3 Å. Any band still running 120 minutes into the search is stopped, and so is any relaxation at 180 minutes.", "Fixed settings of the denser bands in PET-MAD: up to 12 hops that still have no saddle, and may decide the easiest path or the barrier that was asked for, get such bands from two starts, and keep the lower. Those have 7 to 35 images between their ends, whatever number the run has set, and springs of 5 eV/Å². FIRE moves them whole for up to 250 steps, and only then do their top images climb, by BFGS. They are given up 220 minutes into the search, and in this potential the search's other two limits on time are 180 minutes longer than usual.", "Fixed settings of DFT's correction of a hop: it takes up to 10 quasi-Newton steps, which start from the potential's force constants and move no atom over 0.2 Å. They end once the next is predicted to change the energy by under 0.02 eV, or 0.06 after the last that is allowed, and that change is added. A saddle whose first forces reach 0.15 eV/Å (rms) is also tested by a step off it, if any step is left. HSE06 takes its own such steps after the semilocal functional's, from that one's geometry and force constants wherever it has settled the cell.", "The remaining notes are on the crystal's structure and ground state.", "The gap in r²SCAN is typically 20 to 30% too narrow, by our tests."], "caution": "Some of these results are doubtful; see the notes after them.", "structure": {"cell": {"a": 5.465, "c": 10.935}, "sites": [["Ga", "4a", 0, 0, 0], ["Al", "4b", 0, 0, 0.5], ["P", "8d", 0.2496, 0.25, 0.125]], "relaxed_in": "r²SCAN", "starting_structure": "a calculated one from the Alexandria database"}, "values": {"barrier_eV": 1.81, "path_crosses_the_crystal": "in all three directions", "hops_calculated_in_DFT": [{"between": "two Al sites", "length_Å": 3.87, "direction": "along ⟨201⟩", "saddle_above_the_lowest_form_eV": 1.81}], "neighbours_of_the_moving_ion": {"at_the_limiting_saddle": "3 P at 2.25 to 2.55 Å, 2 more P at 2.72 Å and 2 Ga at 3.08 Å", "nearest_other_atom_there": "P at 3.51 Å", "nearest_P_there_had_they_not_moved": "2.00 to 2.75 Å", "nearest_P_when_it_is_on_its_lattice_site": "4 at 2.37 Å"}, "size_correction_in_the_barrier_eV": -0.04, "by_the_learned_potential_alone": {"barrier_eV": 1.6, "energies_along_the_limiting_hop_without_size_correction_eV": [0.0, 0.03, 0.18, 0.46, 0.57, 0.55, 0.59, 0.8, 1.08, 1.25, 1.24, 1.14, 1.05, 1.05, 1.26, 1.49, 1.61, 1.64, 1.6, 1.48, 1.26, 1.07, 1.08, 1.16, 1.25, 1.27, 1.11, 0.82, 0.6, 0.55, 0.57, 0.49, 0.19, 0.03, 0.0], "limiting_hop_bows_by_Å": 0.8}}, "ground_state": {"method": "r²SCAN", "program": "dft", "energy_above_hull_meV_per_atom": 4, "magnetic_order": "none"}, "notes_on_the_results": {"notes": ["The supercell has 64 atoms and repeats every 10.9 Å, with the crystal's lattice held. The vacancy is made by removing Al³⁺, against a uniform background charge, so no polaron goes with it. A real vacancy may take a lower charge than that. The lattice is r²SCAN's, and HSE06's own could give another barrier. The potential has no notion of charge, so its own energies may be those of another charge.", "In the potential, and before any correction for the cell's size, the limiting hop has a resting place on the way, 0.59 eV below the saddle.", "For comparison, r²SCAN by the DFT code puts the limiting saddle 1.80 eV above the same form of the vacancy, with the same correction for the cell's size, where HSE06 has 1.81.", "On the vacancy and the saddle as r²SCAN had relaxed them, HSE06 found forces of 0.08 and 0.04 eV/Å (rms), for which the change from relaxing, under 0.02 eV, was only estimated.", "Of 2 candidate hops, the potential has a finished band for each. With no correction for the cell's size, it has the limiting hop's top at 1.64 eV. The lowest hop that this calculation left to the potential is one of 5.47 Å along a, with its top at 3.54 eV.", "In the supercell the potential has 1.64 eV for the saddle that limits its own easiest path, and on the same structures, with no atom moved, a second potential, PET-OMat, has 1.39 eV."]}, "run_times": {"this_property": ["HSE06 single point, 3 runs: from 8 s (8 atoms, 32 k-points) to 40 s (63 atoms, 1 k-point, charged cell) on 16 vCPUs (AMD EPYC), summing to 87 s.", "r²SCAN single point, 7 runs: from 4 s (8 atoms, 32 k-points) to 17 s (63 atoms, 1 k-point, charged cell) on 4 vCPUs (AMD EPYC), summing to 96 s.", "The learned potential PET-MAD, relaxations and nudged elastic bands for a vacancy's hops, then single points of the smaller cell in PET-OMat (63 atoms, at least 2 paths, minima and saddles relaxed again with 319 atoms): 27 min on 16 vCPUs (AMD EPYC).", "The learned potential PET-MAD, finite-difference Hessian to precondition DFT's steps, 2 runs (63 atoms): 52 to 53 s each on 4 vCPUs (AMD EPYC).", "Together these used 7.7 vCPU-hours."]}}